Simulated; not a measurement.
{"formula": "La2Ag6Ga3", "space_group": "P-62m", "property": "orbital make-up of the electronic states", "method": {"name": "r²SCAN, with Löwdin's projections of the states", "program": "our DFT code", "known_error": "In our tests on 61 crystals, our DFT code and VASP agreed within 0.05 eV on a centre and 1 point on a share nine times in ten, but another choice of orbitals often changes a share by 10 to 60% of itself, and typically moves a centre by 0.1 eV, or by 0.3 for an early metal's d and 0.7 for a metal's p."}, "notes": ["Our DFT code projects the states on free atoms' orbitals, made orthogonal by Löwdin's method, and our own script averages over energy, so counts and shares are approximate.", "A shell's centre is the mean energy of the middle 80% of its filled states, over all its element's atoms, and its marks are the means around their 10% and 90% points. Its count includes its share of the bonds, so a formally empty shell has one too.", "Energies are from the Fermi level, and states are counted down to −12 eV, or −17 for La 5d, Ga 4s and Ga 4p. A shell may have gaps between its marks, so its centre is a mean and needn't be a level. Weight in a distant band can pull a mark far out, and the centre too.", "Densities of states are of both spins, and are converged to about 5%, except beside narrow peaks and in dips. Those at the Fermi level are averaged over about 0.1 eV, so beside a steep edge they take in its tail.", "The rest of the states lies in shells that aren't named, such as most elements' outer s, or in no orbital, as between the atoms. Most metals' empty p shells aren't projected on, so their neighbours' counts and shares take in part of that weight.", "The d shell of La is wide enough to take in part of the neighbours' states, so its weight in the filled states and at the Fermi level can be too high.", "The f shell of La is empty in the free atom, so its count is mixed in from other states, and its weight in the filled states and at the Fermi level depends much on the projection."], "structure": {"cell": {"a": 7.837, "c": 4.43}, "sites": [["La", "2c", "1/3", "2/3", 0], ["Ag", "3f", 0.203, 0, 0], ["Ag", "3g", 0.7118, 0, 0.5], ["Ga", "3g", 0.3796, 0, 0.5]], "relaxed_in": "r²SCAN", "starting_structure": "a calculated one from the Alexandria database"}, "values": {"filled_shells": {"La 5d": {"electrons_per_atom": 2.2, "centre_eV": -2.14, "lower_mark_eV": -6.4, "upper_mark_eV": -0.2}, "La 4f": {"electrons_per_atom": 0.1, "centre_eV": -1.69, "lower_mark_eV": -5.5, "upper_mark_eV": -0.2}, "Ag 4d": {"electrons_per_atom": 9.8, "centre_eV": -5.04, "lower_mark_eV": -6.0, "upper_mark_eV": -4.0}, "Ga 4s": {"electrons_per_atom": 1.3, "centre_eV": -6.48, "lower_mark_eV": -8.0, "upper_mark_eV": -2.1}, "Ga 4p": {"electrons_per_atom": 2.5, "centre_eV": -2.27, "lower_mark_eV": -5.5, "upper_mark_eV": -0.3}}, "states_at_the_fermi_level_per_eV_per_atom": 0.41, "mean_states_per_eV_per_atom_in_ranges_from_the_fermi_level": {"−1.5 to 0 eV": 0.46, "−0.3 to 0 eV": 0.49, "0 to 0.3 eV": 0.4, "0 to 1.5 eV": 0.51}, "shares_at_the_fermi_level_percent": {"Ga 4p": 35, "La 5d": 34, "Ag 4d": 7, "La 4f": 4, "Ga 4s": 2, "the rest": 18}, "states_at_the_fermi_level_per_eV_per_atom_of_its_element": {"La 5d": 0.78, "La 4f": 0.082, "Ag 4d": 0.054, "Ga 4s": 0.029, "Ga 4p": 0.54}}, "ground_state": {"method": "r²SCAN", "program": "our DFT code", "energy_above_hull_meV_per_atom": 79, "magnetic_order": "none"}, "notes_on_the_results": {"notes": ["Within 1.5 eV of the Fermi level the density of states, per eV and atom and averaged over about 0.1 eV, is highest (0.71) at −0.40 eV. It stays above half of that from −0.93 to +1.43 eV. Within 1.5 eV of the Fermi level it is lowest (0.30) at the upper end of that range."]}, "run_times": {"this_property": ["Our DFT code, r²SCAN single point with density of states (11 atoms, 288 k-points, 1,500-point k-mesh for the density of states): 37 s on 16 vCPUs (Intel Xeon)."]}}